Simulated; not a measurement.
{"formula": "ZnAl10O16", "space_group": "R3m", "property": "point defect", "of": {"defect": "interstitial Zn"}, "method": {"name": "HSE06 supercell at one k-point, with the atoms held where r²SCAN left them after a search in PBEsol, and corrected for its size", "program": "VASP 6.6.1, with our DFT code for the band gap and the permittivities, and pydefect 0.10.1 for the correction"}, "notes": ["Charges from +2 to 0 were calculated, in a supercell of 81 atoms whose images lie 9.6 Å apart. There, at one mean-value k-point, away from Γ, VASP relaxed seven defect structures with PBEsol, and then, with r²SCAN, the best at each charge that the defect held. A relaxation stops, often at its first step in the second functional, once it is predicted to gain under 4 meV more in the first or 8 meV in the second, and that gain is counted. One that runs out of steps may have up to 50 meV left. The size correction (after Kumagai and Oba) uses a static permittivity of 8.4 to 8.6 by axis.", "But for a few atoms, the crystal's cell is nearly 2 copies of a smaller one. The smaller cell's bands and phonon branches are folded into this one's zone, so a gap may be direct, or a state or mode lie at Γ, only by that folding.", "Only its likeliest places were calculated, so a lower one may have been missed. Only the nearest neighbours are listed, so longer bonds may be left out.", "The remaining notes are on the crystal's structure and ground state.", "The gap in r²SCAN is typically 20 to 30% too narrow, by our tests."], "caution": "Some of these results are doubtful; see the notes after them.", "structure": {"cell": {"a": 5.656, "c": 27.116}, "sites": [["Zn", "3a", 0, 0, 0.0002], ["Al", "3a", 0, 0, 0.1185], ["Al", "3a", 0, 0, 0.3118], ["Al", "3a", 0, 0, 0.5001], ["Al", "3a", 0, 0, 0.6213], ["Al", "9b", 0.1615, 0.8385, 0.8895], ["Al", "9b", 0.1686, 0.8314, 0.3968], ["O", "3a", 0, 0, 0.1874], ["O", "3a", 0, 0, 0.4344], ["O", "3a", 0, 0, 0.6878], ["O", "3a", 0, 0, 0.9273], ["O", "9b", 0.1542, 0.8458, 0.2676], ["O", "9b", 0.165, 0.835, 0.7629], ["O", "9b", 0.166, 0.834, 0.5237], ["O", "9b", 0.1875, 0.8125, 0.0217]], "relaxed_in": "r²SCAN", "starting_structure": "a calculated one from the Materials Project"}, "values": {"host_band_gap_eV": 6.41, "stable_charges": null, "transition_levels": [{"charges": "+2/0", "above_valence_band_eV": null, "below_conduction_band_eV": null}]}, "ground_state": {"method": "r²SCAN", "program": "our DFT code", "energy_above_hull_meV_per_atom": 29, "magnetic_order": "none"}, "notes_on_the_results": {"notes": ["VASP then ran HSE06 on three of the defect's structures and on the perfect cell, with the atoms held. Those are the states that were stable in r²SCAN or might become so, and the hybrid hasn't tested any other charge. The valence-band top is the perfect cell's highest level, moved by r²SCAN's step from its k-point to the true top, and the gap of 6.4 eV is HSE06's by our DFT code.", "As the Fermi level rises through the gap, the defect's charge seems to go from +2 to 0. (+2/0) isn't settled: at a charge of +1, no state was found that holds its electron, but with a calculated band mass of 0.41 free-electron masses that would be bound too tightly for a hydrogen-like model. Whatever that state's energy, the charges +2 and 0 cross 6.11 eV above the valence-band top and 0.30 eV below the conduction-band bottom. The charge of 0 may not be stable at all, since the state at a charge of +1 may lie lower. No negative state was found to be stable in the gap.", "Counting from the valence-band top, the study from r²SCAN's energies, in the same gap, has (+2/0) at 6.14 eV.", "At a charge of +2, it has 6 O at 2.03 Å. At a charge of 0, it has 5 O at 2.08 to 2.50 Å, and one O atom has moved 1.0 Å away from it.", "No run was made at a negative charge, since the search stops where PBEsol shows no level of the defect's own for more electrons, so such a state isn't ruled out.", "These further numbers aren't settled. By HSE06's own states, at +2, +1 and 0, (+2/+1) lies 0.42 eV inside the conduction band.", "HSE06 often makes so wide a gap too narrow, by a few tenths of an eV or, in the widest, by over 2 eV, so levels may lie further from one edge or both than is given, and one just inside the true gap may be missed."], "on_the_method": {"known_error": "This sort of defect wasn't checked systematically, but donors' levels deeper than 0.1 eV were 0.3 eV from measured ones on average, and anion vacancies' 0.5 eV."}}, "run_times": {"this_property": ["Our DFT code, r²SCAN single point (27 atoms, 32 k-points): 10 s on 4 vCPUs (Intel Xeon Platinum 8488C).", "Our DFT code, HSE06 single point with band energies (27 atoms, 25 k-points, bands at 1 k-point): 41 s on 16 vCPUs (AMD EPYC).", "Our DFT code, r²SCAN single point with band energies (27 atoms, 108 k-points, bands at 4 k-points): 18 s on 4 vCPUs (AMD EPYC).", "Our DFT code, r²SCAN DFPT Γ-point phonons, permittivity and Born charges with their ground state (27 atoms, 32 k-points, further k-points of its own for the field's response): 43 s on 16 vCPUs (AMD EPYC).", "pydefect, finite-size charge corrections, 11 runs: 2 to 4 s each on 4 vCPUs (AMD EPYC), summing to 28 s.", "Its runs, timed or not, include those on the perfect crystal, and the semilocal search for the defect's structures."]}}